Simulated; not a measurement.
{"series": "Wet etching by HF, with no further water molecules: Si(OSiH₃)–OSiH₃, with OH or F on the centre", "what_changes": "the number of F groups on the centre", "about": "These values are gathered from the members' own records, and the series may have further members that aren't given here. A pair of members is compared in the methods that have both. The methods disagree on it if two put it in opposite orders, each by more than any stated margin, and it's otherwise too close to tell if one is within that margin. Signs are counted likewise. A percentage is null where the mean size is within the margin. Agreement between methods doesn't show that they're right.", "quantities": [{"quantity": "the free-energy barrier at 25 °C, in kJ/mol, as the largest rise from the separate reactants, their complex or an intermediate", "methods_and_checks": ["Each cluster is a free molecule, whose name gives the bond that breaks after a dash, or as atoms 1 and 2 of its SMILES, and one step's rate isn't a film's etch rate. The functionals' values are def2-TZVPD single points by PySCF 2.15.1, in SMD water unless another continuum is named, on B3LYP-D4's structures, which a learned potential proposed, and with B3LYP-D4's vibrations. Any CCSD(T) is Psi4 1.11's DLPNO, with MP2's correction to the basis limit and ωB97M-V's solvation. The separate reactants are the cluster alone, and the etchant with its waters, each at 1 mol/L but for water, which is pure. Every method's barrier is along the path whose top is the lowest found by ωB97M-V, though it may start from a minimum beside that path, and every method's highest free energy is on that same path, which needn't be the lowest by the other methods. These calculations missed their check against measurements. ωB97M-V's barriers are 13 kJ/mol (17%) off on average for molecules in water, and order 49 of 53 clearly different pairs rightly, but its differences are about as far off as the measured ones are large. Against films' etch rates it's 27 kJ/mol (30%) off for Si, Ge and their compounds, and 44 (54%) too low for metals' oxides. It orders only 24 of 35 clear pairs of films rightly, and wrongly makes nitride faster than silica in dilute HF, and Ge slower than Si in H₂O₂."], "members": [{"member": "Si(OSiH₃)(OH)₂–OSiH₃", "note": "Associative.", "ωB97M-V": 98.6, "PBE0-D3(BJ)": 102.6, "r²SCAN-D4": 93.0, "LC-ωPBE-D3(BJ)": 101.9, "CCSD(T)": 110.8, "ωB97M-V in C-PCM": 104.7}, {"member": "Si(OSiH₃)F₂–OSiH₃", "note": "Associative.", "ωB97M-V": 107.8, "PBE0-D3(BJ)": 109.3, "r²SCAN-D4": 99.4, "LC-ωPBE-D3(BJ)": 109.6, "CCSD(T)": 120.8, "ωB97M-V in C-PCM": 111.6}], "agreement": {"margin": 4.0, "all methods": {"on_each_member's_sign": {"agree": 2, "disagree": 0}, "on_each_pair's_order": {"agree": 1, "disagree": 0}}, "PBE0-D3(BJ) against ωB97M-V": {"on_each_member's_sign": {"agree": 2, "disagree": 0}, "on_each_pair's_order": {"agree": 1, "disagree": 0}, "mean_difference": 2.75, "mean_absolute_difference_as_percent_of_the_mean_size": 2.7, "mean_absolute_difference_in_changes_between_members_as_percent_of_their_mean_size": 27.2}, "r²SCAN-D4 against ωB97M-V": {"on_each_member's_sign": {"agree": 2, "disagree": 0}, "on_each_pair's_order": {"agree": 1, "disagree": 0}, "mean_difference": -7.0, "mean_absolute_difference_as_percent_of_the_mean_size": 6.8, "mean_absolute_difference_in_changes_between_members_as_percent_of_their_mean_size": 30.4}, "LC-ωPBE-D3(BJ) against ωB97M-V": {"on_each_member's_sign": {"agree": 2, "disagree": 0}, "on_each_pair's_order": {"agree": 1, "disagree": 0}, "mean_difference": 2.55, "mean_absolute_difference_as_percent_of_the_mean_size": 2.5, "mean_absolute_difference_in_changes_between_members_as_percent_of_their_mean_size": 16.3}, "CCSD(T) against ωB97M-V": {"on_each_member's_sign": {"agree": 2, "disagree": 0}, "on_each_pair's_order": {"agree": 1, "disagree": 0}, "mean_difference": 12.6, "mean_absolute_difference_as_percent_of_the_mean_size": 12.2, "mean_absolute_difference_in_changes_between_members_as_percent_of_their_mean_size": 8.7}, "ωB97M-V in C-PCM against ωB97M-V": {"on_each_member's_sign": {"agree": 2, "disagree": 0}, "on_each_pair's_order": {"agree": 1, "disagree": 0}, "mean_difference": 4.95, "mean_absolute_difference_as_percent_of_the_mean_size": 4.8, "mean_absolute_difference_in_changes_between_members_as_percent_of_their_mean_size": 25.0}}}, {"quantity": "the path's highest free energy above the separate reactants at 25 °C, in kJ/mol", "methods_and_checks": ["Each cluster is a free molecule, whose name gives the bond that breaks after a dash, or as atoms 1 and 2 of its SMILES, and one step's rate isn't a film's etch rate. The functionals' values are def2-TZVPD single points by PySCF 2.15.1, in SMD water unless another continuum is named, on B3LYP-D4's structures, which a learned potential proposed, and with B3LYP-D4's vibrations. Any CCSD(T) is Psi4 1.11's DLPNO, with MP2's correction to the basis limit and ωB97M-V's solvation. The separate reactants are the cluster alone, and the etchant with its waters, each at 1 mol/L but for water, which is pure. Every method's barrier is along the path whose top is the lowest found by ωB97M-V, though it may start from a minimum beside that path, and every method's highest free energy is on that same path, which needn't be the lowest by the other methods. These calculations missed their check against measurements. ωB97M-V's barriers are 13 kJ/mol (17%) off on average for molecules in water, and order 49 of 53 clearly different pairs rightly, but its differences are about as far off as the measured ones are large. Against films' etch rates it's 27 kJ/mol (30%) off for Si, Ge and their compounds, and 44 (54%) too low for metals' oxides. It orders only 24 of 35 clear pairs of films rightly, and wrongly makes nitride faster than silica in dilute HF, and Ge slower than Si in H₂O₂."], "members": [{"member": "Si(OSiH₃)(OH)₂–OSiH₃", "ωB97M-V": 98.6, "PBE0-D3(BJ)": 102.6, "r²SCAN-D4": 93.0, "LC-ωPBE-D3(BJ)": 101.9, "CCSD(T)": 110.8, "ωB97M-V in C-PCM": 104.7}, {"member": "Si(OSiH₃)F₂–OSiH₃", "ωB97M-V": 107.8, "PBE0-D3(BJ)": 109.3, "r²SCAN-D4": 99.4, "LC-ωPBE-D3(BJ)": 109.6, "CCSD(T)": 120.8, "ωB97M-V in C-PCM": 111.6}], "agreement": {"margin": 4.0, "all methods": {"on_each_member's_sign": {"agree": 2, "disagree": 0}, "on_each_pair's_order": {"agree": 1, "disagree": 0}}, "PBE0-D3(BJ) against ωB97M-V": {"on_each_member's_sign": {"agree": 2, "disagree": 0}, "on_each_pair's_order": {"agree": 1, "disagree": 0}, "mean_difference": 2.75, "mean_absolute_difference_as_percent_of_the_mean_size": 2.7, "mean_absolute_difference_in_changes_between_members_as_percent_of_their_mean_size": 27.2}, "r²SCAN-D4 against ωB97M-V": {"on_each_member's_sign": {"agree": 2, "disagree": 0}, "on_each_pair's_order": {"agree": 1, "disagree": 0}, "mean_difference": -7.0, "mean_absolute_difference_as_percent_of_the_mean_size": 6.8, "mean_absolute_difference_in_changes_between_members_as_percent_of_their_mean_size": 30.4}, "LC-ωPBE-D3(BJ) against ωB97M-V": {"on_each_member's_sign": {"agree": 2, "disagree": 0}, "on_each_pair's_order": {"agree": 1, "disagree": 0}, "mean_difference": 2.55, "mean_absolute_difference_as_percent_of_the_mean_size": 2.5, "mean_absolute_difference_in_changes_between_members_as_percent_of_their_mean_size": 16.3}, "CCSD(T) against ωB97M-V": {"on_each_member's_sign": {"agree": 2, "disagree": 0}, "on_each_pair's_order": {"agree": 1, "disagree": 0}, "mean_difference": 12.6, "mean_absolute_difference_as_percent_of_the_mean_size": 12.2, "mean_absolute_difference_in_changes_between_members_as_percent_of_their_mean_size": 8.7}, "ωB97M-V in C-PCM against ωB97M-V": {"on_each_member's_sign": {"agree": 2, "disagree": 0}, "on_each_pair's_order": {"agree": 1, "disagree": 0}, "mean_difference": 4.95, "mean_absolute_difference_as_percent_of_the_mean_size": 4.8, "mean_absolute_difference_in_changes_between_members_as_percent_of_their_mean_size": 25.0}}}, {"quantity": "the free energy of the whole reaction with the neutral reagent, between separate molecules with no explicit water at 25 °C, in kJ/mol", "methods_and_checks": ["Each cluster is a free molecule, whose name gives the bond that breaks after a dash, or as atoms 1 and 2 of its SMILES, and one step's rate isn't a film's etch rate. The functionals' values are def2-TZVPD single points by PySCF 2.15.1, in SMD water unless another continuum is named, on B3LYP-D4's structures, which a learned potential proposed, and with B3LYP-D4's vibrations. Any CCSD(T) is Psi4 1.11's DLPNO, with MP2's correction to the basis limit and ωB97M-V's solvation. The separate reactants are the cluster alone, and the etchant with its waters, each at 1 mol/L but for water, which is pure.", "Against eight measured equilibria, ωB97M-V's net reactions are 28 kJ/mol (109%) too favourable for the four in which HF replaces a borate's OH, and 6 (47%) off on average for the rest.", "Against the NBS tables (Wagman et al., J. Phys. Chem. Ref. Data 11, Suppl. 2, 1982), ωB97M-V in SMD hydrates a lone HF 14 kJ/mol (43%) too weakly, and a water 4 kJ/mol (16%) too strongly, which by itself makes the side with HF too high."], "members": [{"member": "Si(OSiH₃)(OH)₂–OSiH₃", "ωB97M-V": -26.8, "PBE0-D3(BJ)": -24.6, "r²SCAN-D4": -29.7, "LC-ωPBE-D3(BJ)": -23.0, "CCSD(T)": -25.6, "ωB97M-V in C-PCM": -24.1}, {"member": "Si(OSiH₃)F₂–OSiH₃", "ωB97M-V": -13.7, "PBE0-D3(BJ)": -11.6, "r²SCAN-D4": -17.3, "LC-ωPBE-D3(BJ)": -9.1, "CCSD(T)": -13.4, "ωB97M-V in C-PCM": -10.6}], "agreement": {"margin": 4.0, "all methods": {"on_each_member's_sign": {"agree": 2, "disagree": 0}, "on_each_pair's_order": {"agree": 1, "disagree": 0}}, "PBE0-D3(BJ) against ωB97M-V": {"on_each_member's_sign": {"agree": 2, "disagree": 0}, "on_each_pair's_order": {"agree": 1, "disagree": 0}, "mean_difference": 2.15, "mean_absolute_difference_as_percent_of_the_mean_size": 10.6, "mean_absolute_difference_in_changes_between_members_as_percent_of_their_mean_size": 0.8}, "r²SCAN-D4 against ωB97M-V": {"on_each_member's_sign": {"agree": 2, "disagree": 0}, "on_each_pair's_order": {"agree": 1, "disagree": 0}, "mean_difference": -3.25, "mean_absolute_difference_as_percent_of_the_mean_size": 16.0, "mean_absolute_difference_in_changes_between_members_as_percent_of_their_mean_size": 5.3}, "LC-ωPBE-D3(BJ) against ωB97M-V": {"on_each_member's_sign": {"agree": 2, "disagree": 0}, "on_each_pair's_order": {"agree": 1, "disagree": 0}, "mean_difference": 4.2, "mean_absolute_difference_as_percent_of_the_mean_size": 20.7, "mean_absolute_difference_in_changes_between_members_as_percent_of_their_mean_size": 6.1}, "CCSD(T) against ωB97M-V": {"on_each_member's_sign": {"agree": 2, "disagree": 0}, "on_each_pair's_order": {"agree": 1, "disagree": 0}, "mean_difference": 0.75, "mean_absolute_difference_as_percent_of_the_mean_size": 3.7, "mean_absolute_difference_in_changes_between_members_as_percent_of_their_mean_size": 6.9}, "ωB97M-V in C-PCM against ωB97M-V": {"on_each_member's_sign": {"agree": 2, "disagree": 0}, "on_each_pair's_order": {"agree": 1, "disagree": 0}, "mean_difference": 2.9, "mean_absolute_difference_as_percent_of_the_mean_size": 14.3, "mean_absolute_difference_in_changes_between_members_as_percent_of_their_mean_size": 3.1}}}]}